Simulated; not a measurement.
{"material": "amorphous SiO₂/largely crystalline HfO₂ with an oxide layer of 50% Ce and 50% W", "family": "dipole layers between amorphous silica and largely crystalline hafnia", "design": {"dopant": "Ce", "codopant": "W", "share": 50}, "added_cations_1e14_per_cm2": {"Ce": 3.63, "W": 3.63}, "method": "Learned potentials made this structure. NEP89 quenched the two films, and PET-MAD relaxed them, and then, with every mass set to 25 u, melted the middle of the stack at 5000 K, held it at 3200 K for 4.5 ps, cooled it to 1400 K in 9 ps and then to 100 K, and relaxed it. r²SCAN at 500 eV (PAW, Γ point, dipole correction) then relaxed it for up to 12 steps, towards 0.12 eV/Å. Atoms tagged 0 stayed where the potentials put them, and those tagged 2 moved as one body. The undoped stacks' and crystalline oxides' values were calculated beforehand in the DFT code, with the same PAW files. A threshold shift is the vacuum step of a blank, which is the same stack with a layer of HfO₂, less this stack's.", "check_against_measurements": "This method missed its check: for six elements, differences between mean shifts were 0.32 V off, where 0.25 was allowed and predicting no change gives 0.44. That supports a large change's direction, and not its size. The other quantities are unchecked. No measured shift was compared for Ce. No measured shift was compared for W.", "limits": "There is no silicon channel, gate metal or fixed charge, and the layer was put at the interface by hand. The potentials have no explicit long-range electrostatics. PET-MAD's energies favour large dipoles more than r²SCAN's do, so it probably exaggerates differences between layers. The slab's free faces can set its gap. The melt's height is fixed by an assumed volume for each oxide, which the added thickness mostly repeats.", "note": "This is one small glass. Its step scatters from glass to glass by 0.6 to 1.2 V, depending on the layer, so only the mean of many is a prediction. A state's shares are as the DFT code divides it among the atoms, and another division would give other shares.", "zero_of_the_shifts": "The blank only adds HfO₂ to HfO₂, which should shift nothing, yet its vacuum step lies 0.26 ± 0.05 V from that of the stack with no layer, for an unknown cause. So the zero of these shifts is unsure by about that much, and those from the blank were mostly more negative than the measured ones.", "threshold_shift_of_all_cells_V": {"mean": -0.465, "standard_error": 0.059, "cells": 124, "mean_from_the_stack_with_no_layer": -0.196}, "r2SCAN": {"vacuum_step_hafnia_less_silica_eV": -0.139, "slab_gap_eV": 0.265, "highest_filled_state_shares": {"O": 0.95, "Si": 0.0, "Hf": 0.05, "W": 0.0, "Ce": 0.0}, "lowest_empty_state_shares": {"O": 0.04, "Si": 0.0, "Hf": 0.0, "W": 0.0, "Ce": 0.96}, "threshold_shift_V": -1.652, "largest_force_left_eV_per_angstrom": 0.114, "dopants": {"Ce": {"effective_coordination_number": 4.92, "oxygen_bond_angstrom": 2.245, "share_of_its_oxygens_on_Si": 0.32, "share_of_its_oxygens_on_Hf": 0.41}, "W": {"effective_coordination_number": 4.53, "oxygen_bond_angstrom": 1.837, "share_of_its_oxygens_on_Si": 0.2, "share_of_its_oxygens_on_Hf": 0.45}}, "Si_O_Si_bridges": 43, "oxygens_on_one_Si": 11, "O_O_bonds": 0}, "structure_from_the_learned_potentials": {"cell_angstrom": [10.5, 10.5, 30.0], "elements": "O O Si O Si O Si O O O O Si O Si O O Si O O O O O O Si O O O O Si O O O Si Si Si O O Si O O Si O Si O O Si Si O O Si O Si Si O Si Si O O O O O O O O O O O Si O O Si Si Hf O O Hf O Hf Hf O O O O O O Hf O Hf O O O O O Hf Hf O Hf Hf O O Hf Hf O O Hf Hf Hf O O Hf O Hf O O O O O O Hf Hf O O O Hf O Hf O O O O O O O O O O O O Hf O O O Hf Hf W Ce W O O O O O O W Ce O O W O O O O O O O O Ce O O O O Ce", "tags": "1110001100010010101011111100111101111010010011000101000010111001101101012222221122122222112122221221112112112121112222121212112111211111211211211111111111111111111111111111", "positions_angstrom": [[7.007, 3.11, 10.828], [3.185, 5.571, 10.04], [0.602, 7.311, 11.012], [10.055, 2.446, 8.976], [4.059, 4.326, 6.026], [10.076, 6.903, 7.818], [3.038, 5.987, 11.594], [6.517, 1.622, 12.998], [9.13, 8.247, 5.939], [6.52, 6.773, 7.781], [8.006, 0.011, 5.871], [4.301, 8.727, 10.732], [5.602, 4.932, 5.96], [1.937, 6.441, 5.718], [1.468, 7.627, 9.701], [5.473, 0.71, 6.608], [3.418, 3.399, 13.564], [7.048, 4.171, 8.013], [8.162, 7.311, 12.303], [9.766, 10.467, 7.724], [8.868, 0.43, 10.197], [5.523, 8.178, 9.856], [3.315, 9.521, 9.651], [2.885, 0.579, 9.369], [4.95, 3.847, 9.551], [8.858, 5.029, 11.975], [3.003, 5.303, 5.18], [2.064, 6.485, 7.343], [7.202, 2.999, 12.465], [1.17, 0.014, 15.215], [2.127, 3.375, 9.349], [3.456, 4.718, 12.556], [3.913, 1.186, 6.452], [8.354, 6.348, 10.944], [6.549, 4.142, 9.628], [3.701, 1.349, 10.547], [7.834, 0.949, 15.281], [9.46, 9.825, 6.234], [7.088, 5.573, 10.218], [7.665, 1.368, 8.066], [1.809, 9.397, 5.976], [8.022, 7.859, 9.886], [6.841, 5.403, 6.958], [6.835, 9.361, 7.984], [3.879, 1.987, 12.922], [0.878, 2.522, 9.914], [6.793, 7.977, 8.84], [0.389, 10.054, 5.45], [3.007, 0.001, 5.743], [3.676, 0.679, 12.03], [3.948, 2.685, 5.734], [3.45, 4.29, 9.098], [1.074, 7.456, 8.179], [0.328, 6.162, 5.413], [9.141, 1.09, 8.74], [9.542, 6.713, 6.291], [10.467, 4.494, 13.752], [3.537, 4.511, 7.507], [0.166, 8.691, 11.737], [5.37, 0.269, 14.994], [1.494, 6.353, 11.987], [3.166, 1.264, 7.898], [1.465, 8.93, 7.538], [0.46, 3.192, 11.352], [3.767, 7.461, 11.63], [2.218, 7.992, 5.214], [8.779, 2.675, 12.751], [6.779, 0.504, 14.166], [8.254, 5.712, 6.178], [1.357, 0.947, 9.836], [6.946, 0.243, 7.114], [9.869, 3.819, 12.398], [9.955, 8.782, 24.383], [2.951, 2.284, 22.814], [8.2, 4.688, 24.809], [8.204, 0.874, 23.294], [9.949, 2.287, 22.811], [4.702, 0.874, 23.297], [8.066, 2.173, 16.794], [8.441, 0.974, 20.989], [2.952, 7.532, 22.797], [1.203, 9.926, 24.815], [10.066, 8.629, 19.739], [8.206, 9.931, 24.815], [9.953, 5.005, 22.995], [6.454, 8.783, 24.387], [6.452, 10.259, 23.005], [1.205, 6.12, 23.277], [7.992, 1.22, 18.607], [6.684, 9.138, 20.045], [4.7, 9.93, 24.82], [4.388, 9.181, 16.886], [9.958, 7.533, 22.795], [2.954, 3.538, 24.395], [6.452, 3.541, 24.39], [8.201, 2.245, 24.766], [8.646, 3.004, 19.96], [9.951, 3.539, 24.393], [9.954, 10.259, 22.999], [9.832, 6.527, 18.487], [6.521, 0.571, 20.134], [8.228, 5.625, 17.2], [4.704, 2.243, 24.771], [1.615, 3.191, 17.433], [6.349, 7.214, 20.2], [1.203, 0.873, 23.293], [1.444, 3.8, 19.326], [3.006, 2.677, 19.822], [1.203, 7.484, 24.753], [9.913, 6.59, 20.539], [1.203, 4.682, 24.811], [3.096, 7.019, 20.489], [6.473, 2.855, 19.915], [5.2, 4.807, 16.972], [6.453, 5.006, 22.989], [8.206, 7.49, 24.748], [6.448, 2.285, 22.81], [2.955, 5.003, 22.997], [3.008, 0.394, 20.301], [8.204, 6.123, 23.275], [2.278, 5.531, 16.027], [4.704, 4.687, 24.811], [1.277, 6.357, 21.149], [2.953, 8.781, 24.385], [2.574, 5.438, 19.03], [0.91, 4.111, 15.647], [1.199, 2.24, 24.768], [4.797, 6.24, 21.164], [0.494, 8.109, 14.217], [1.156, 0.592, 21.165], [6.455, 7.536, 22.796], [4.762, 0.658, 18.706], [4.963, 6.331, 14.941], [8.39, 3.864, 18.209], [7.095, 6.531, 18.514], [5.9, 1.916, 16.98], [4.706, 7.489, 24.748], [2.971, 8.946, 20.275], [10.202, 0.248, 19.886], [2.953, 10.257, 23.001], [9.169, 7.916, 16.421], [4.81, 0.763, 21.178], [4.703, 6.122, 23.276], [1.049, 1.139, 16.975], [10.278, 8.282, 17.749], [8.425, 9.53, 11.659], [4.666, 0.411, 16.73], [10.08, 2.363, 16.24], [2.047, 3.134, 14.328], [4.553, 3.631, 14.711], [7.451, 6.225, 15.312], [8.04, 6.308, 21.083], [4.687, 9.893, 11.849], [5.89, 4.842, 15.117], [4.854, 3.211, 18.657], [7.394, 3.94, 15.985], [9.902, 6.44, 10.412], [0.834, 9.763, 13.611], [1.712, 0.408, 18.707], [10.376, 2.176, 19.276], [9.926, 5.432, 16.035], [10.091, 10.175, 17.714], [10.117, 4.498, 20.213], [4.516, 7.218, 18.898], [6.626, 4.258, 13.38], [1.434, 8.026, 17.307], [3.656, 6.666, 17.04], [3.117, 1.206, 16.479], [7.247, 9.67, 13.396], [9.877, 0.124, 13.21], [2.297, 10.427, 12.611], [9.252, 6.483, 14.164]]}, "structure_after_r2SCAN": {"cell_angstrom": [10.5, 10.5, 30.0], "elements": "O O Si O Si O Si O O O O Si O Si O O Si O O O O O O Si O O O O Si O O O Si Si Si O O Si O O Si O Si O O Si Si O O Si O Si Si O Si Si O O O O O O O O O O O Si O O Si Si Hf O O Hf O Hf Hf O O O O O O Hf O Hf O O O O O Hf Hf O Hf Hf O O Hf Hf O O Hf Hf Hf O O Hf O Hf O O O O O O Hf Hf O O O Hf O Hf O O O O O O O O O O O O Hf O O O Hf Hf W Ce W O O O O O O W Ce O O W O O O O O O O O Ce O O O O Ce", "tags": "1110001100010010101011111100111101111010010011000101000010111001101101012222221122122222112122221221112112112121112222121212112111211111211211211111111111111111111111111111", "positions_angstrom": [[7.116, 3.008, 10.691], [3.215, 5.571, 10.016], [0.623, 7.248, 10.977], [10.055, 2.446, 8.976], [4.059, 4.326, 6.026], [10.076, 6.903, 7.818], [3.083, 5.972, 11.573], [6.737, 1.362, 12.73], [9.13, 8.247, 5.939], [6.52, 6.773, 7.781], [8.006, 0.011, 5.871], [4.315, 8.712, 10.716], [5.602, 4.932, 5.96], [1.937, 6.441, 5.718], [1.495, 7.617, 9.692], [5.473, 0.71, 6.608], [3.582, 3.382, 13.488], [7.048, 4.171, 8.013], [8.241, 7.244, 12.272], [9.766, 10.467, 7.724], [8.883, 0.412, 10.187], [5.524, 8.136, 9.846], [3.331, 9.503, 9.637], [2.902, 0.558, 9.354], [4.969, 3.824, 9.562], [8.942, 4.986, 11.95], [3.003, 5.303, 5.18], [2.064, 6.485, 7.343], [7.32, 2.826, 12.309], [1.293, 0.038, 15.205], [2.151, 3.363, 9.306], [3.571, 4.724, 12.511], [3.913, 1.186, 6.452], [8.391, 6.289, 10.919], [6.569, 4.107, 9.608], [3.742, 1.342, 10.498], [7.969, 0.827, 15.098], [9.46, 9.825, 6.234], [7.105, 5.52, 10.242], [7.665, 1.368, 8.066], [1.809, 9.397, 5.976], [8.031, 7.826, 9.871], [6.841, 5.403, 6.958], [6.835, 9.361, 7.984], [4.129, 2.004, 12.829], [0.911, 2.503, 9.87], [6.793, 7.977, 8.84], [0.389, 10.054, 5.45], [3.007, 0.001, 5.743], [3.782, 0.693, 11.985], [3.948, 2.685, 5.734], [3.476, 4.277, 9.093], [1.074, 7.456, 8.179], [0.328, 6.162, 5.413], [9.141, 1.09, 8.74], [9.542, 6.713, 6.291], [10.597, 4.425, 13.674], [3.537, 4.511, 7.507], [0.17, 8.599, 11.732], [5.466, 0.308, 14.815], [1.518, 6.289, 11.951], [3.166, 1.264, 7.898], [1.465, 8.93, 7.538], [0.55, 3.175, 11.305], [3.764, 7.466, 11.625], [2.218, 7.992, 5.214], [8.894, 2.597, 12.654], [6.89, 0.363, 14.023], [8.254, 5.712, 6.178], [1.376, 0.928, 9.809], [6.946, 0.243, 7.114], [9.954, 3.771, 12.343], [10.524, 8.46, 24.129], [3.52, 1.963, 22.56], [8.769, 4.367, 24.555], [8.773, 0.552, 23.04], [10.519, 1.965, 22.557], [5.271, 0.552, 23.043], [8.317, 2.099, 16.53], [8.941, 0.715, 20.688], [3.521, 7.21, 22.544], [1.772, 9.604, 24.561], [10.624, 8.369, 19.638], [8.775, 9.609, 24.561], [10.523, 4.683, 22.741], [7.023, 8.461, 24.133], [7.021, 9.937, 22.751], [1.774, 5.798, 23.023], [8.207, 1.134, 18.292], [7.241, 8.913, 19.798], [5.269, 9.608, 24.566], [4.497, 9.14, 16.611], [10.527, 7.211, 22.541], [3.523, 3.216, 24.142], [7.022, 3.219, 24.137], [8.77, 1.923, 24.512], [9.082, 2.754, 19.652], [10.521, 3.217, 24.139], [10.524, 9.937, 22.745], [10.144, 6.368, 18.33], [7.01, 0.334, 19.849], [8.523, 5.494, 17.008], [5.274, 1.921, 24.517], [1.816, 3.182, 17.33], [6.892, 7.009, 20.115], [1.772, 0.552, 23.039], [1.928, 3.721, 19.217], [3.486, 2.493, 19.52], [1.772, 7.162, 24.499], [10.437, 6.363, 20.363], [1.773, 4.361, 24.557], [3.61, 6.793, 20.272], [6.917, 2.719, 19.809], [5.56, 4.798, 16.787], [7.022, 4.684, 22.735], [8.775, 7.168, 24.494], [7.018, 1.963, 22.556], [3.524, 4.681, 22.743], [3.53, 0.152, 20.063], [8.773, 5.801, 23.021], [2.574, 5.409, 15.847], [5.274, 4.365, 24.557], [1.83, 5.896, 20.847], [3.522, 8.459, 24.131], [3.16, 5.214, 18.763], [1.144, 4.027, 15.528], [1.768, 1.918, 24.514], [5.321, 5.954, 20.882], [0.747, 8.12, 14.173], [1.744, 0.46, 20.966], [7.024, 7.214, 22.542], [5.194, 0.43, 18.483], [5.254, 6.281, 14.719], [8.699, 3.724, 17.984], [7.412, 6.262, 18.403], [6.057, 1.975, 16.823], [5.276, 7.168, 24.494], [3.377, 8.714, 20.132], [10.751, -0.046, 19.836], [3.522, 9.936, 22.748], [9.396, 7.809, 16.317], [5.335, 0.469, 20.928], [5.273, 5.8, 23.022], [1.259, 1.118, 17.047], [10.583, 8.114, 17.599], [8.504, 9.466, 11.644], [4.84, 0.366, 16.584], [10.312, 2.285, 16.08], [2.186, 3.034, 14.162], [4.664, 3.629, 14.676], [7.737, 6.134, 15.117], [8.576, 6.05, 20.86], [4.754, 9.88, 11.802], [6.113, 4.756, 14.946], [5.35, 3.206, 18.555], [7.683, 3.863, 15.724], [9.93, 6.386, 10.352], [0.967, 9.804, 13.621], [2.129, 0.108, 18.548], [10.778, 1.839, 18.957], [10.224, 5.419, 15.874], [10.385, 9.982, 17.701], [10.532, 4.222, 19.946], [4.883, 7.134, 18.647], [6.688, 4.047, 13.213], [1.712, 7.854, 17.068], [3.968, 6.612, 16.821], [3.303, 1.207, 16.437], [7.311, 9.456, 13.375], [9.944, 0.046, 13.202], [2.388, 10.486, 12.576], [9.524, 6.477, 14.038]]}, "run_times": ["melt and quench of 2 cells with the learned potential PET-MAD, 64 runs (172 atoms): 3,196 to 5,453 s each on 4 vCPUs (AMD EPYC).", "r²SCAN relaxation, 128 runs (172 atoms): 432 to 8,788 s each on 16 vCPUs (AMD EPYC, Intel Xeon).", "HSE06 single point, 4 runs (172 atoms): 599 to 1,943 s each on 16 vCPUs (AMD EPYC, Intel Xeon)."]}